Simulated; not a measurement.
{"material": "amorphous SiO₂/largely crystalline HfO₂ with an oxide layer of 50% Tb and 50% W", "family": "dipole layers between amorphous silica and largely crystalline hafnia", "design": {"dopant": "W", "codopant": "Tb", "share": 50}, "added_cations_1e14_per_cm2": {"Tb": 3.63, "W": 3.63}, "method": "Learned potentials made this structure. NEP89 quenched the two films, and PET-MAD relaxed them, and then, with every mass set to 25 u, melted the middle of the stack at 5000 K, held it at 3200 K for 4.5 ps, cooled it to 1400 K in 9 ps and then to 100 K, and relaxed it. r²SCAN in our DFT code at 500 eV (PAW, Γ point, dipole correction) then relaxed it for up to 12 steps, towards 0.12 eV/Å. Atoms tagged 0 stayed where the potentials put them, and those tagged 2 moved as one body. The undoped stacks' and crystalline oxides' values were calculated beforehand in our DFT code, with the same PAW files. A threshold shift is the vacuum step of a blank, which is the same stack with a layer of HfO₂, less this stack's. The learned potential is poor for open 4f shells, so it melted Y in place of Tb, and only the DFT relaxation tells the two apart. There Tb is trivalent, with its 4f electrons held in the core, so their levels are left out of the gap.", "check_against_measurements": "This method missed its check: for six elements, differences between mean shifts were 0.32 V off, where 0.25 was allowed and predicting no change gives 0.44. That supports a large change's direction, and not its size. The other quantities are unchecked. No measured shift was compared for Tb. No measured shift was compared for W.", "limits": "There is no silicon channel, gate metal or fixed charge, and the layer was put at the interface by hand. The potentials have no explicit long-range electrostatics. PET-MAD's energies favour large dipoles more than r²SCAN's do, so it probably exaggerates differences between layers. The slab's free faces can set its gap. The melt's height is fixed by an assumed volume for each oxide, which the added thickness mostly repeats.", "note": "This is one small glass. Its step scatters from glass to glass by 0.6 to 1.2 V, depending on the layer, so only the mean of many is a prediction. A state's shares are as our DFT code divides it among the atoms, and another division would give other shares.", "caution": "Some of these results are doubtful; see the notes after them.", "zero_of_the_shifts": "The blank only adds HfO₂ to HfO₂, which should shift nothing, yet its vacuum step lies 0.26 ± 0.05 V from that of the stack with no layer, for an unknown cause. So the zero of these shifts is unsure by about that much, and those from the blank were mostly more negative than the measured ones. This layer's mean shift is negative from the blank and positive from the stack with no layer, so the calculation doesn't show which way it moves a threshold.", "threshold_shift_of_all_cells_V": {"mean": -0.208, "standard_error": 0.063, "cells": 125, "mean_from_the_stack_with_no_layer": 0.048}, "r2SCAN": {"vacuum_step_hafnia_less_silica_eV": -1.788, "slab_gap_eV": 2.847, "highest_filled_state_shares": {"Si": 0.04, "O": 0.95, "Hf": 0.0, "W": 0.0, "Tb": 0.01}, "lowest_empty_state_shares": {"Si": 0.0, "O": 0.39, "Hf": 0.02, "W": 0.58, "Tb": 0.01}, "threshold_shift_V": -0.187, "largest_force_left_eV_per_angstrom": 0.191, "dopants": {"Tb": {"effective_coordination_number": 5.9, "oxygen_bond_angstrom": 2.307, "share_of_its_oxygens_on_Si": 0.33, "share_of_its_oxygens_on_Hf": 0.52}, "W": {"effective_coordination_number": 4.75, "oxygen_bond_angstrom": 1.849, "share_of_its_oxygens_on_Si": 0.22, "share_of_its_oxygens_on_Hf": 0.33}}, "Si_O_Si_bridges": 43, "oxygens_on_one_Si": 10, "O_O_bonds": 0}, "structure_from_the_learned_potentials": {"cell_angstrom": [10.5, 10.5, 30.0], "elements": "Si Si O O O Si O Si Si O O Si O O Si O O O O O O Si O O Si Si Si Si O O O Si O O O O Si O Si O O O O O Si O O O Si O O Si O Si O O Si O O O Si O Si O O O O O Si O Si O O O O Hf O Hf O Hf O O Hf O Hf Hf O O Hf O O O Hf O Hf O Hf O O O Hf O Hf O Hf Hf O Hf O O O O O O O O O O O O Hf O O O O Hf Hf O O Hf O O O Hf Hf Hf O Hf O O Hf O O O O W O O O O O O W O O O W O O Tb Tb O O O O Tb O O W Tb", "tags": "01101100010001111011011010111101100111011111110010010011101000001100010021211111222212222112121221111122111221211121212122121212122221222111221111111111111111111111111111", "positions_angstrom": [[5.265, 9.789, 6.26], [7.549, 5.752, 9.253], [6.491, 5.43, 12.313], [4.364, 3.748, 6.664], [8.65, 5.298, 10.399], [0.241, 6.095, 17.789], [2.082, 4.79, 7.315], [4.171, 7.804, 8.273], [0.012, 1.104, 6.986], [3.657, 9.607, 11.884], [4.382, 6.175, 7.992], [0.307, 8.926, 5.995], [2.952, 1.602, 7.469], [0.499, 2.631, 13.462], [9.136, 8.326, 11.485], [6.399, 3.326, 13.577], [7.443, 7.365, 15.883], [5.263, 8.869, 7.637], [10.012, 3.008, 10.982], [8.636, 1.629, 12.913], [6.665, 4.502, 8.785], [3.751, 8.095, 11.407], [1.797, 2.936, 9.195], [0.81, 10.486, 6.098], [8.874, 0.133, 13.488], [8.231, 9.89, 6.232], [1.079, 6.52, 12.239], [6.467, 6.89, 11.627], [9.064, 2.19, 17.263], [9.147, 9.801, 12.142], [0.596, 0.721, 8.484], [7.23, 3.99, 12.358], [1.886, 1.267, 15.261], [3.448, 6.298, 5.624], [4.139, 8.991, 5.333], [5.088, 7.527, 12.108], [2.914, 0.51, 11.642], [4.514, 4.158, 10.493], [2.056, 1.378, 8.802], [1.201, 5.994, 13.796], [9.257, 8.273, 9.863], [7.676, 10.154, 14.476], [6.548, 6.784, 10.015], [4.328, 2.559, 14.782], [10.087, 4.519, 10.367], [1.549, 0.414, 12.561], [1.498, 8.148, 5.204], [10.365, 4.466, 8.791], [9.676, 2.824, 12.555], [6.758, 9.815, 5.573], [2.825, 8.132, 7.414], [5.746, 3.518, 9.725], [8.307, 6.558, 8.084], [2.994, 7.885, 5.807], [3.929, 8.055, 9.816], [2.647, 0.544, 10.031], [1.046, 1.136, 13.908], [8.932, 0.849, 6.623], [10.382, 7.574, 12.168], [9.318, 9.075, 5.306], [3.603, 5.219, 6.884], [0.397, 2.699, 6.876], [4.455, 2.186, 7.271], [5.073, 0.924, 6.434], [3.709, 1.773, 12.128], [0.721, 5.297, 11.234], [5.297, 2.321, 8.67], [10.45, 8.149, 7.413], [1.056, 3.74, 7.985], [2.476, 7.195, 11.826], [9.045, 8.014, 8.243], [8.076, 9.159, 7.665], [2.061, 5.6, 24.736], [3.857, 9.815, 19.229], [9.057, 5.6, 24.733], [7.389, 9.286, 16.228], [3.524, 9.262, 14.669], [3.804, 5.949, 20.625], [5.457, 8.871, 17.023], [7.254, 0.599, 20.64], [9.05, 2.79, 24.792], [2.056, 0.349, 24.742], [0.308, 1.641, 24.37], [0.312, 0.388, 22.787], [8.89, 3.029, 19.075], [9.064, 9.479, 23.273], [9.062, 0.351, 24.744], [0.307, 3.114, 22.984], [3.809, 6.89, 24.369], [5.546, 1.751, 20.994], [4.975, 2.83, 17.265], [5.558, 8.04, 24.796], [7.358, 5.828, 20.599], [5.554, 0.349, 24.729], [2.166, 8.597, 19.442], [7.317, 0.382, 22.786], [2.06, 4.227, 23.265], [9.076, 4.48, 21.008], [3.989, 0.417, 16.605], [0.458, 9.99, 19.076], [5.434, 3.169, 19.471], [5.561, 9.701, 21.137], [9.054, 4.225, 23.267], [7.295, 5.636, 22.786], [0.3, 5.888, 20.714], [3.793, 0.637, 20.751], [5.797, 5.275, 16.555], [5.552, 4.229, 23.269], [2.061, 2.792, 24.793], [9.047, 6.979, 20.639], [2.059, 8.042, 24.795], [8.945, 1.763, 20.726], [2.057, 9.736, 21.135], [2.014, 1.767, 20.978], [7.313, 8.36, 22.984], [0.358, 4.783, 18.814], [5.554, 5.598, 24.747], [9.072, 9.777, 21.087], [3.797, 0.38, 22.781], [1.918, 4.492, 21.088], [5.56, 9.471, 23.266], [5.552, 2.79, 24.793], [2.046, 7.044, 20.903], [3.81, 8.356, 22.976], [5.627, 7.009, 20.822], [3.804, 1.64, 24.362], [2.092, 3.163, 19.471], [3.806, 3.104, 22.968], [5.65, 4.479, 21.056], [7.308, 6.889, 24.371], [0.312, 8.36, 22.974], [0.313, 5.637, 22.782], [7.302, 3.11, 22.974], [0.235, 0.693, 20.717], [0.312, 6.893, 24.364], [2.061, 9.478, 23.267], [3.813, 5.633, 22.785], [5.502, 8.518, 19.418], [9.204, 6.533, 17.657], [3.789, 7.341, 19.067], [7.304, 1.643, 24.365], [9.064, 8.04, 24.796], [7.097, 2.052, 19.078], [7.353, 4.624, 18.854], [9.072, 9.604, 17.051], [3.522, 2.107, 16.331], [0.644, 7.262, 18.891], [3.512, 6.994, 16.048], [3.727, 5.417, 13.852], [0.292, 2.153, 19.2], [2.152, 9.073, 17.227], [7.759, 7.721, 12.085], [3.692, 8.872, 16.314], [8.771, 4.143, 12.862], [8.219, 4.615, 16.267], [6.986, 7.114, 18.674], [7.356, 5.959, 17.092], [6.809, 3.144, 11.008], [2.059, 2.366, 17.477], [0.216, 0.862, 17.138], [9.11, 8.592, 19.114], [3.744, 4.532, 19.224], [3.779, 2.039, 19.314], [1.068, 6.108, 16.452], [7.155, 9.751, 19.074], [4.352, 3.669, 12.595], [2.621, 4.107, 15.826], [10.226, 0.274, 14.436], [2.516, 5.698, 15.13], [6.509, 3.308, 15.724]]}, "structure_after_r2SCAN": {"cell_angstrom": [10.5, 10.5, 30.0], "elements": "Si Si O O O Si O Si Si O O Si O O Si O O O O O O Si O O Si Si Si Si O O O Si O O O O Si O Si O O O O O Si O O O Si O O Si O Si O O Si O O O Si O Si O O O O O Si O Si O O O O Hf O Hf O Hf O O Hf O Hf Hf O O Hf O O O Hf O Hf O Hf O O O Hf O Hf O Hf Hf O Hf O O O O O O O O O O O O Hf O O O O Hf Hf O O Hf O O O Hf Hf Hf O Hf O O Hf O O O O W O O O O O O W O O O W O O Tb Tb O O O O Tb O O W Tb", "tags": "01101100010001111011011010111101100111011111110010010011101000001100010021211111222212222112121221111122111221211121212122121212122221222111221111111111111111111111111111", "positions_angstrom": [[5.265, 9.789, 6.26], [7.535, 5.761, 9.251], [6.358, 5.362, 12.336], [4.364, 3.748, 6.664], [8.617, 5.297, 10.393], [-0.117, 5.67, 17.471], [2.082, 4.79, 7.315], [4.171, 7.804, 8.273], [0.012, 1.104, 6.986], [3.606, 9.627, 11.89], [4.382, 6.175, 7.992], [0.307, 8.926, 5.995], [2.952, 1.602, 7.469], [0.347, 2.476, 13.384], [9.091, 8.271, 11.472], [6.303, 3.198, 13.594], [7.095, 7.15, 15.567], [5.263, 8.869, 7.637], [9.948, 3.025, 10.947], [8.458, 1.605, 12.796], [6.665, 4.502, 8.785], [3.768, 8.112, 11.41], [1.792, 2.929, 9.202], [0.81, 10.486, 6.098], [8.58, 0.103, 13.386], [8.231, 9.89, 6.232], [1.075, 6.576, 12.197], [6.446, 6.824, 11.651], [8.582, 1.919, 16.87], [8.835, 9.751, 12.062], [0.596, 0.721, 8.484], [7.116, 3.933, 12.408], [1.706, 0.953, 15.028], [3.448, 6.298, 5.624], [4.139, 8.991, 5.333], [5.13, 7.602, 12.123], [2.709, 0.42, 11.568], [4.44, 4.158, 10.408], [2.056, 1.378, 8.802], [1.11, 6.032, 13.738], [9.221, 8.248, 9.858], [7.351, 10.214, 14.391], [6.518, 6.762, 10.034], [4.141, 2.116, 14.526], [10.055, 4.542, 10.355], [1.268, 0.189, 12.348], [1.498, 8.148, 5.204], [10.365, 4.466, 8.791], [9.546, 2.778, 12.487], [6.758, 9.815, 5.573], [2.825, 8.132, 7.414], [5.71, 3.536, 9.697], [8.307, 6.558, 8.084], [2.994, 7.885, 5.807], [3.96, 8.073, 9.818], [2.644, 0.44, 9.946], [0.832, 0.936, 13.705], [8.932, 0.849, 6.623], [10.446, 7.714, 12.122], [9.318, 9.075, 5.306], [3.603, 5.219, 6.884], [0.397, 2.699, 6.876], [4.455, 2.186, 7.271], [5.073, 0.924, 6.434], [3.241, 1.8, 12.082], [0.665, 5.356, 11.207], [5.297, 2.321, 8.67], [10.45, 8.149, 7.413], [1.056, 3.74, 7.985], [2.501, 7.184, 11.781], [9.045, 8.014, 8.243], [8.076, 9.159, 7.665], [1.693, 5.156, 24.385], [3.488, 9.396, 18.854], [8.688, 5.156, 24.381], [7.038, 9.063, 16.006], [3.146, 8.906, 14.438], [3.466, 5.539, 20.292], [5.133, 8.537, 16.778], [6.906, 0.193, 20.298], [8.682, 2.346, 24.441], [1.687, -0.095, 24.391], [-0.061, 1.197, 24.019], [-0.057, -0.056, 22.435], [8.567, 2.692, 18.84], [8.695, 9.035, 22.921], [8.693, -0.093, 24.392], [-0.061, 2.67, 22.632], [3.44, 6.445, 24.017], [5.174, 1.321, 20.658], [4.805, 2.464, 17.008], [5.19, 7.595, 24.444], [7.013, 5.427, 20.243], [5.186, -0.095, 24.377], [1.807, 8.169, 19.116], [6.948, -0.062, 22.435], [1.691, 3.783, 22.914], [8.696, 4.025, 20.672], [3.675, 0.122, 16.404], [0.113, 9.573, 18.746], [5.07, 2.744, 19.155], [5.208, 9.278, 20.769], [8.686, 3.781, 22.915], [6.926, 5.192, 22.435], [-0.032, 5.48, 20.388], [3.43, 0.206, 20.393], [5.577, 4.862, 16.278], [5.183, 3.785, 22.918], [1.693, 2.348, 24.442], [8.707, 6.546, 20.322], [1.69, 7.598, 24.443], [8.61, 1.349, 20.429], [1.702, 9.31, 20.795], [1.646, 1.334, 20.609], [6.945, 7.916, 22.632], [-0.139, 4.354, 18.5], [5.186, 5.153, 24.396], [8.699, 9.357, 20.74], [3.428, -0.064, 22.43], [1.527, 4.059, 20.732], [5.191, 9.027, 22.914], [5.183, 2.346, 24.442], [1.704, 6.626, 20.612], [3.441, 7.912, 22.624], [5.293, 6.594, 20.471], [3.435, 1.196, 24.011], [1.739, 2.736, 19.117], [3.437, 2.66, 22.616], [5.301, 4.071, 20.708], [6.94, 6.445, 24.019], [-0.057, 7.916, 22.622], [-0.055, 5.193, 22.43], [6.933, 2.666, 22.622], [-0.127, 0.263, 20.372], [-0.057, 6.449, 24.013], [1.692, 9.034, 22.916], [3.445, 5.189, 22.433], [5.16, 8.107, 19.055], [8.911, 6.278, 17.304], [3.443, 6.928, 18.766], [6.936, 1.199, 24.013], [8.695, 7.596, 24.444], [6.78, 1.695, 18.805], [7.096, 4.268, 18.481], [8.771, 9.28, 16.735], [3.295, 1.904, 16.056], [0.34, 6.794, 18.597], [3.293, 6.741, 15.933], [3.528, 5.263, 13.644], [-0.093, 1.716, 18.814], [1.738, 8.692, 16.925], [7.83, 7.489, 12.12], [3.347, 8.759, 16.116], [8.67, 4.096, 12.853], [8.054, 4.434, 15.881], [6.692, 6.76, 18.356], [7.068, 5.683, 16.712], [6.688, 3.126, 11.029], [1.715, 2.126, 17.129], [-0.149, 0.546, 16.783], [8.776, 8.177, 18.765], [3.377, 4.11, 18.908], [3.422, 1.609, 18.95], [0.83, 5.573, 16.231], [6.808, 9.402, 18.676], [4.281, 3.544, 12.489], [2.681, 3.827, 15.643], [9.961, 0.16, 14.303], [2.406, 5.476, 15.014], [6.656, 2.772, 15.697]]}, "notes_on_the_results": {"known_limit": "Where our DFT code holds a lanthanide's 4f shell in the core, it uses pslibrary's PAW files with an added f projector. That projector was set by agreement with VASP, so a repeat in VASP isn't wholly independent. "}, "run_times": ["melt and quench of 2 cells with the learned potential PET-MAD, 64 runs (170 atoms): 2,822 to 5,839 s each on 4 vCPUs (AMD EPYC, Intel Xeon).", "r²SCAN relaxation in our DFT code, 128 runs (170 atoms): 163 to 1,241 s each on 16 vCPUs (AMD EPYC, Intel Xeon).", "HSE06 single point in our DFT code, 3 runs (170 atoms): 606 to 1,069 s each on 16 vCPUs (AMD EPYC, Intel Xeon)."]}